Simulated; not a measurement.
{"formula": "Ca2CuZn2P3", "space_group": "P6_3/mmc", "property": "dielectric response", "method": {"name": "r²SCAN perturbation theory, at 0 K", "program": "dft"}, "notes": ["In our tests on crystals that have gaps under 1.5 eV and no Pb or Bi, the electronic permittivity was up to 40% off.", "Our six compounds of Cu had electronic permittivities 15 to 38% too high.", "The indices and the reflectance, at normal incidence, hold well below the gap and above the vibrations, and the polarisability is by Clausius and Mossotti's relation. A single permittivity is a mean over directions, and the single index and the reflectance follow from the mean electronic permittivity. The principal indices are listed lowest first, and the birefringence is their spread.", "Tensors have x along a and y in the plane of a and b, and a Born tensor is that of the atom at its site's listed position, with a row for each direction of the field. An element's sites are numbered in the structure's order.", "The listed frequencies are harmonic, at Γ and transverse, with each degenerate set given once. Stability away from Γ wasn't calculated."], "caution": "Some of these results are doubtful; see the notes after them.", "values": {"static_permittivity": 17.7, "electronic_permittivity": 10.3, "ionic_permittivity": 7.36, "refractive_index": 3.21, "principal_refractive_indices": [3.082, 3.271, 3.271], "birefringence": 0.189, "reflectance_below_the_gap": 0.275, "electronic_polarisability_Å3_per_formula_unit": 27.0, "static_permittivity_tensor": [[16.4, 0, 0], [0, 16.4, 0], [0, 0, 20.1]], "electronic_permittivity_tensor": [[10.7, 0, 0], [0, 10.7, 0], [0, 0, 9.5]], "born_charges_e": [{"site": "Ca", "mean": 2.57, "tensor": [[2.26, 0, 0], [0, 2.26, 0], [0, 0, 3.19]]}, {"site": "Cu", "mean": 0.13, "tensor": [[0.27, 0, 0], [0, 0.27, 0], [0, 0, -0.15]]}, {"site": "Zn", "mean": 1.73, "tensor": [[1.88, 0, 0], [0, 1.88, 0], [0, 0, 1.43]]}, {"site": "P1", "mean": -2.66, "tensor": [[-2.59, 0, 0], [0, -2.59, 0], [0, 0, -2.8]]}, {"site": "P2", "mean": -3.03, "tensor": [[-2.97, 0, 0], [0, -2.97, 0], [0, 0, -3.15]]}], "infrared_active_frequencies_cm-1": [87, 112, 170, 183, 215, 272, 272, 301], "permittivity_that_each_adds": [0.02, 0.01, 0.86, 0.21, 3.3, 0.02, 2.45, 0.5], "other_optical_frequencies_cm-1": [44, 50, 76, 77, 83, 95, 134, 134, 157, 158, 171, 172, 225, 241, 266, 272, 283, 283, 301, 309, 322, 323], "highest_polar_longitudinal_frequency_cm-1": 335}, "structure": {"cell": {"a": 4.015, "c": 21.465}, "sites": [["Ca", "4e", 0, 0, 0.1586], ["Cu", "2c", "1/3", "2/3", 0.25], ["Zn", "4f", "1/3", "2/3", 0.5424], ["P", "2d", "1/3", "2/3", 0.75], ["P", "4f", "1/3", "2/3", 0.0749]], "relaxed_in": "r²SCAN", "starting_structure": "a measured one from the Crystallography Open Database"}, "ground_state": {"method": "r²SCAN", "program": "dft", "energy_above_hull_meV_per_atom": 0, "magnetic_order": "none"}, "notes_on_the_results": {"notes": ["The k-mesh may be coarse for the vibrations. It wasn't refined further, since a small error in their forces would change the static permittivity by under 4%.", "The least direct gap is only 0.74 eV in r²SCAN, whose gaps are usually too narrow, so the electronic permittivity and the figures that follow from it may be too large. In our tests r²SCAN's ε∞ was 7% above measurement in GaAs, but 29% in Cu₂O, whose band edge has d states.", "Of the 7.36 that the ions add to the mean permittivity, 3.30 comes from the vibration at 215 cm⁻¹ (kinetic energy 52% Ca and 46% P), 2.45 from that at 272 cm⁻¹ (75% P and 21% Zn) and 0.86 from that at 170 cm⁻¹ (68% Ca and 21% Cu). The polar vibrations' mean frequency, weighted by what each adds and taken over inverse squares, is 224 cm⁻¹.", "The lowest optical vibration's kinetic energy is 30% Cu, 26% Ca, 24% P and 19% Zn, and the highest one's 71% P and 28% Ca.", "The structure's symmetry forbids piezoelectricity.", "The remaining notes are on the crystal's structure and ground state.", "In r²SCAN, a gap as narrow as this crystal's is often half the real one, or less."], "on_the_method": {"known_error": "In our tests against measurements, in r²SCAN, electronic permittivities over 5, in transition metals' compounds, were typically 16% too high (12 crystals), and static ones under 20 in those compounds were 13% off (10, mostly measured at room temperature)."}}, "run_times": {"this_property": ["r²SCAN DFPT Γ-point phonons, permittivity and Born charges with their ground state (16 atoms, 162 k-points, 162-point k-mesh for the density and further k-points of its own for the field's response): 1.8 min on 16 vCPUs (AMD EPYC)."]}}